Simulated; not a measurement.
{"formula": "BaMgAu5Si2", "space_group": "P4/mmm", "property": "plasma frequency and Fermi velocity", "method": {"name": "r²SCAN", "program": "The DFT code and BoltzTraP2 26.3.1", "known_error": "In our tests on 28 metals, its plasma frequencies missed the measured ones by 13% in the median and were mostly too high, most of all in the magnets Fe and FeSn, at 1.7 and 2.6 times the measured."}, "notes": ["BoltzTraP2 interpolated the bands from 1680 irreducible k-points. The sums over the Fermi surface are at 300 K, without spin–orbit coupling. The plasma frequency is Drude's, unscreened. All electrons are taken to have one mean free path λ, which isn't calculated. Correlations that make electrons heavier are left out."], "values": {"plasma_frequency_eV": 5.02, "rms_fermi_velocity_1e5_m_per_s": 8.35, "resistivity_times_mean_free_path_1e-16_ohm_m2": 17.0, "lowest_plasma_frequency_eV": 5.0, "highest_plasma_frequency_eV": 5.04, "resistivity_times_mean_free_path_along_best_axis_1e-16_ohm_m2": 15.6, "resistivity_times_mean_free_path_along_worst_axis_1e-16_ohm_m2": 17.9}, "structure": {"cell": {"a": 4.675, "c": 9.27}, "sites": [["Ba", "1a", 0, 0, 0], ["Mg", "1b", 0, 0, 0.5], ["Au", "1c", 0.5, 0.5, 0], ["Au", "4i", 0, 0.5, 0.3345], ["Si", "2h", 0.5, 0.5, 0.2584]], "relaxed_in": "r²SCAN", "starting_structure": "a calculated one from the Alexandria database"}, "ground_state": {"method": "r²SCAN", "program": "dft", "energy_above_hull_meV_per_atom": 76, "magnetic_order": "none"}, "notes_on_the_results": {"notes": ["The plasma frequency is 5.04 eV in the ab plane and 5.00 along c, with a root mean square of 5.02. On their own k-mesh, these sums have 0.31 states per eV and atom at the Fermi level.", "The resistivity times λ is 17.9 × 10⁻¹⁶ Ω m² in the ab plane and 15.6 along c, with a harmonic mean of 17.0."]}, "run_times": {"this_property": ["r²SCAN single point with band energies (9 atoms, 216 k-points, bands at 50 k-points): 22 s on 4 vCPUs (AMD EPYC).", "r²SCAN single point with band energies, 9 runs (9 atoms, 216 k-points): from 13 s (bands at 108 k-points) to 29 s (bands at 320 k-points) on 16 vCPUs (AMD EPYC), summing to 3.0 min.", "BoltzTraP2, band interpolation and Boltzmann transport, 5 runs (9 atoms, 6 bands): from 13 s (50 irreducible k-points) to 32 s (1,680 irreducible k-points) on 4 vCPUs (AMD EPYC), summing to 89 s.", "Together these used 56 vCPU-minutes."]}}